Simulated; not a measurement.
{"formula": "CeAu2In", "space_group": "Fm-3m", "property": "surface energy and work function", "of": {"face": "(1 1 1)", "termination": "half a plane of In, with Au at 1.03 Å beneath it as cut"}, "method": {"name": "r²SCAN on a slab", "program": "dft"}, "notes": ["The cut leaves half of one plane on each side, and a face that ends in a whole plane can have very different values.", "The cut breaks 18.2 Au–In (3.08 Å), 13.7 Au–Au (3.56 Å), 13.7 Ce–In (3.56 Å) and 9.1 Ce–Au (3.08 Å) bonds per nm², for the two new faces together.", "The slab is bare and stoichiometric. A learned potential (PET-OMat) chose its cut and starting positions, from which r²SCAN relaxed it.", "The values leave out spin–orbit coupling.", "The remaining notes are on the crystal's structure and ground state.", "r²SCAN leaves the 4f electron of trivalent Ce at the Fermi level, which can make an insulator a metal. A partly filled 4f shell has several states in r²SCAN, and a calculation can end in one that is up to 0.1 eV per atom above the lowest.", "r²SCAN can give a metal moments that are too large, or that the real one lacks, and can choose the wrong order."], "caution": "Some of these results are doubtful; see the notes after them.", "structure": {"cell": {"a": 7.119}, "sites": [["Ce", "4a", 0, 0, 0], ["Au", "8c", 0.25, 0.25, 0.25], ["In", "4b", 0.5, 0.5, 0.5]], "relaxed_in": "r²SCAN", "starting_structure": "a measured one from the Crystallography Open Database", "slab": {"atoms": 24, "thickness_A": 12.3, "surface_cell": {"a": 5.03, "b": 8.72, "gamma": 90.0}}}, "values": {"surface_energy_J_per_m2": null, "work_function_eV": null}, "ground_state": {"method": "r²SCAN", "program": "dft", "energy_above_hull_meV_per_atom": 1, "magnetic_order": "antiferromagnetic", "kind_of_order_is_decided_in_this_method": false}, "notes_on_the_results": {"notes": ["Those differ slightly, which adds to the error of any difference between the runs, and can by itself fail a check.", "The slab, or the cell that it's set against, may not have kept the crystal's state of spins and orbitals. So its figures are unreliable, and none is given as a value.", "The remaining notes are on the crystal's structure and ground state.", "One compound that might be among its lowest competing phases, Ce₂Au₃In₅ (space group Pnma, with 80 atoms in its primitive cell), went uncalculated, so the energy above the hull may be too low.", "The magnetic order is undecided, since the lowest states are too close to rank with confidence."], "on_the_method": {"known_error": "None applies, since it gives no value."}}, "run_times": {"this_property": ["The learned potential PET-OMat, first guess at the structure, which DFT may not use (8 atoms): 6 s on 4 vCPUs (AMD EPYC).", "The learned potential PET-OMat, screening and relaxations of candidate slabs, 3 runs (at most 96 atoms): from 36 s (1 face) to 2.1 min (8 faces) on 16 vCPUs, summing to 3.8 min.", "r²SCAN relaxation in a fixed cell, 4 runs (spin-polarised, cell with vacuum): from 5.7 min (16 atoms, 64 k-points, 4 steps) to 32 min (24 atoms, 40 k-points, 7 steps) on 16 vCPUs (AMD EPYC), summing to 69 min.", "r²SCAN relaxation in a fixed cell (24 atoms, 40 k-points, spin-polarised, cell with vacuum, 8 steps): 1.8 h on 32 vCPUs (AMD EPYC).", "r²SCAN single point, 3 runs (spin-polarised, cell with vacuum): from 4.8 min (16 atoms, 121 k-points) to 17 min (24 atoms, 88 k-points) on 16 vCPUs (AMD EPYC), summing to 32 min.", "r²SCAN single point, 2 runs (24 atoms, 77 k-points, spin-polarised, cell with vacuum): 49 min each on 32 vCPUs (Intel Xeon).", "r²SCAN single point, 2 runs (8 atoms, spin-polarised): 95 s (1,144 k-points) and 4.6 min (1,232 k-points) on 4 vCPUs (Intel Xeon).", "r²SCAN single point (8 atoms, 1,210 k-points, spin-polarised): 19 s on 16 vCPUs (AMD EPYC).", "r²SCAN single point, with its SCF unconverged, 2 runs (24 atoms, 77 k-points, spin-polarised, cell with vacuum): 25 to 26 min each on 16 vCPUs (AMD EPYC).", "r²SCAN relaxation in a fixed cell, with its SCF unconverged (24 atoms, 40 k-points, spin-polarised, cell with vacuum): 19 min on 16 vCPUs (AMD EPYC).", "Together these used 156 vCPU-hours.", "These runs were for 5 cuts of its faces together."]}}